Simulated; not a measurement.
{"formula": "BaNiSn3", "space_group": "I4mm", "property": "Raman spectrum", "method": {"name": "harmonic modes at Γ, from force constants by perturbation theory in r²SCAN", "program": "The DFT code, with our own scripts for the modes and their symmetries", "known_error": "In our tests on 8 metals, half of 23 measured Raman lines were met within 2.1%, but three were 13 to 15% off."}, "notes": ["The lines' areas aren't calculated.", "The k-points can move a metal's low modes far: in our tests a denser mesh raised one by half in one metal, and made a large imaginary one real in another.", "The values leave out spin–orbit coupling."], "caution": "Some of these results are doubtful; see the notes after them.", "structure": {"cell": {"a": 4.833, "c": 10.971}, "sites": [["Ba", "2a", 0, 0, 0], ["Ni", "2a", 0, 0, 0.3417], ["Sn", "2a", 0, 0, 0.5739], ["Sn", "4b", 0, 0.5, 0.2512]], "relaxed_in": "r²SCAN", "starting_structure": "a calculated one from the Materials Project"}, "values": {"lines_allowed_by_symmetry": 8, "strongest_line_cm-1": null, "strongest_line_percent_of_area": null, "strongest_line_efficiency_1e-9_per_cm_per_sr": null, "total_efficiency_1e-9_per_cm_per_sr": null, "lines": [{"frequency_cm-1": 77, "symmetry": "E", "kinetic_energy_and_motion": "Sn 58%, Ba 24%, Ni 18%"}, {"frequency_cm-1": 93, "symmetry": "A1", "kinetic_energy_and_motion": "Ba 63%, Sn 29%"}, {"frequency_cm-1": 101, "symmetry": "E", "kinetic_energy_and_motion": "Sn 75%, Ba 21%"}, {"frequency_cm-1": 105, "symmetry": "B1", "kinetic_energy_and_motion": "Sn 100%"}, {"frequency_cm-1": 122, "symmetry": "E", "kinetic_energy_and_motion": "Sn 68%, Ba 30%"}, {"frequency_cm-1": 152, "symmetry": "A1", "kinetic_energy_and_motion": "Sn 86%"}, {"frequency_cm-1": 184, "symmetry": "E", "kinetic_energy_and_motion": "Ni 65%, Sn 34%"}, {"frequency_cm-1": 193, "symmetry": "A1", "kinetic_energy_and_motion": "Ni 79%, Sn 21%"}], "optical_modes_by_where_symmetry_allows_them": {"Raman": "B1", "Raman and infrared": "3A1 + 4E"}}, "ground_state": {"method": "r²SCAN", "program": "dft", "energy_above_hull_meV_per_atom": 10, "magnetic_order": "none"}, "notes_on_the_results": {"notes": ["In r²SCAN the crystal has no gap, so any laser would be in resonance.", "A separate calculation of its harmonic spectrum, by frozen waves, found no imaginary mode at its own wavevectors."]}, "run_times": {"this_property": ["r²SCAN DFPT Γ-point phonons with their ground state (5 atoms, 800 k-points): 5.6 min on 16 vCPUs (AMD EPYC)."]}}